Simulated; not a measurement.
{"formula": "Ca3GeS4", "space_group": "Pmm2", "property": "infrared spectrum", "method": {"name": "r²SCAN, from the harmonic vibrations at Γ and the Born charges", "program": "dft", "known_error": "In our tests of r²SCAN on 200 measured infrared and Raman lines of 41 crystals, half of the frequencies were within 1.6% and nine in ten within 7%, soft ones worst, but no intensity was compared with a measurement."}, "notes": ["By symmetry, the optical modes are 2A2, seen in Raman spectra alone; and 7A1 + 5B1 + 7B2, seen in both Raman and infrared spectra.", "Only a few kinds of bond are examined in naming a mode's motion, so it may also stretch others.", "The lines are at their harmonic, transverse frequencies. Stability away from Γ wasn't calculated. Intensities are areas, averaged over directions and for a mole of the formula as it's written. A relative one has the largest as 100, and is null where symmetry forbids the line. Brackets give the direction of the field that is absorbed. Only the main shares of the kinetic energy are given.", "The remaining notes are on the crystal's structure and ground state.", "The gap in r²SCAN is typically 20 to 30% too narrow, by our tests."], "caution": "Some of these results are doubtful; see the notes after them.", "structure": {"cell": {"a": 3.962, "b": 11.329, "c": 4.04}, "sites": [["Ca", "1a", 0, 0, 0], ["Ca", "2h", 0.5, 0.2525, 0.4954], ["Ge", "1b", 0, 0.5, 0.0275], ["S", "1c", 0.5, 0, 0.4998], ["S", "1d", 0.5, 0.5, 0.415], ["S", "2g", 0, 0.2529, 0.9978]], "relaxed_in": "r²SCAN", "starting_structure": "a calculated one from the Open Quantum Materials Database"}, "values": {"infrared_active_lines": 19, "strongest_line_cm-1": 242, "its_intensity_km_per_mol": 869, "total_intensity_km_per_mol": 4472, "highest_polar_longitudinal_frequency_cm-1": 332, "lines": [{"frequency_cm-1": 57, "symmetry": "B2 (∥ b)", "relative_intensity": 66, "raman_active": true, "kinetic_energy": "Ge 62%, S 36%", "motion": "stretches Ge–S"}, {"frequency_cm-1": 61, "symmetry": "B1 (∥ a)", "relative_intensity": 96, "raman_active": true, "kinetic_energy": "Ge 55%, S 43%", "motion": "stretches Ge–S"}, {"frequency_cm-1": 72, "symmetry": "A1 (∥ c)", "relative_intensity": 0, "raman_active": true, "kinetic_energy": "Ge 41%, S 38%, Ca 21%"}, {"frequency_cm-1": 75, "symmetry": "B1 (∥ a)", "relative_intensity": 13, "raman_active": true, "kinetic_energy": "S 58%, Ge 21%, Ca 21%"}, {"frequency_cm-1": 82, "symmetry": "B2 (∥ b)", "relative_intensity": 0, "raman_active": true, "kinetic_energy": "Ca 58%, S 42%"}, {"frequency_cm-1": 83, "symmetry": "A2", "relative_intensity": null, "raman_active": true, "kinetic_energy": "Ca 59%, S 41%"}, {"frequency_cm-1": 111, "symmetry": "B1 (∥ a)", "relative_intensity": 2, "raman_active": true, "kinetic_energy": "Ca 58%, S 41%"}, {"frequency_cm-1": 114, "symmetry": "A1 (∥ c)", "relative_intensity": 0, "raman_active": true, "kinetic_energy": "Ca 60%, S 39%"}, {"frequency_cm-1": 174, "symmetry": "B2 (∥ b)", "relative_intensity": 10, "raman_active": true, "kinetic_energy": "Ca 62%, S 34%"}, {"frequency_cm-1": 177, "symmetry": "A1 (∥ c)", "relative_intensity": 3, "raman_active": true, "kinetic_energy": "Ca 57%, S 42%"}, {"frequency_cm-1": 193, "symmetry": "B2 (∥ b)", "relative_intensity": 57, "raman_active": true, "kinetic_energy": "Ca 59%, S 37%"}, {"frequency_cm-1": 215, "symmetry": "A1 (∥ c)", "relative_intensity": 17, "raman_active": true, "kinetic_energy": "S 62%, Ge 33%", "motion": "stretches Ge–S"}, {"frequency_cm-1": 240, "symmetry": "B1 (∥ a)", "relative_intensity": 87, "raman_active": true, "kinetic_energy": "S 57%, Ca 43%"}, {"frequency_cm-1": 242, "symmetry": "A1 (∥ c)", "relative_intensity": 100, "raman_active": true, "kinetic_energy": "S 57%, Ca 43%"}, {"frequency_cm-1": 243, "symmetry": "A2", "relative_intensity": null, "raman_active": true, "kinetic_energy": "S 59%, Ca 41%"}, {"frequency_cm-1": 243, "symmetry": "B2 (∥ b)", "relative_intensity": 2, "raman_active": true, "kinetic_energy": "S 58%, Ca 42%"}, {"frequency_cm-1": 245, "symmetry": "B1 (∥ a)", "relative_intensity": 11, "raman_active": true, "kinetic_energy": "S 61%, Ca 39%"}, {"frequency_cm-1": 248, "symmetry": "A1 (∥ c)", "relative_intensity": 7, "raman_active": true, "kinetic_energy": "S 61%, Ca 38%"}, {"frequency_cm-1": 252, "symmetry": "B2 (∥ b)", "relative_intensity": 36, "raman_active": true, "kinetic_energy": "S 76%, Ca 23%"}, {"frequency_cm-1": 269, "symmetry": "A1 (∥ c)", "relative_intensity": 0, "raman_active": true, "kinetic_energy": "S 62%, Ca 38%"}, {"frequency_cm-1": 282, "symmetry": "B2 (∥ b)", "relative_intensity": 3, "raman_active": true, "kinetic_energy": "S 77%, Ca 17%"}]}, "ground_state": {"method": "r²SCAN", "program": "dft", "energy_above_hull_meV_per_atom": 61, "magnetic_order": "none"}, "notes_on_the_results": {"notes": ["The second strongest line, at 61 cm⁻¹, is 96% as strong as the strongest, so a small error could make them change places.", "The Born charges, as means over directions and each element's atoms, are 2.36 for Ca, 3.40 for Ge and −2.62 for S. A line's dipole needn't follow from the mean Born charges, since their principal values run from 2.10 to 4.65 for Ge and from −4.83 to −1.56 for S."]}, "run_times": {"this_property": ["r²SCAN DFPT Γ-point phonons, permittivity and Born charges with their ground state (8 atoms, 120 k-points, 360-point k-mesh for the density and further k-points of its own for the field's response): 68 s on 16 vCPUs (Intel Xeon).", "r²SCAN DFPT Γ-point phonons with their ground state (8 atoms, 486 k-points): 54 s on 16 vCPUs (Intel Xeon).", "Together these used 33 vCPU-minutes."]}}